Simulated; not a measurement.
{"formula": "Fe2CoSi", "space_group": "F-43m", "property": "surface energy and work function", "of": {"face": "(1 0 0)", "terminations": ["FeCo, with FeSi at 1.39 Å beneath it as cut", "FeSi, with FeCo at 1.39 Å beneath it as cut"]}, "method": {"name": "r²SCAN on a slab", "program": "dft", "known_error": "In our r²SCAN tests on four faces of Fe and Ni, work functions were 0.25 to 1.0 eV too low, and Fe's mean surface energy matched measurement; other magnets' are untested."}, "notes": ["Those differ slightly, which adds to the error of any difference between the runs, and can by itself fail a check.", "The slab was started in the crystal's magnetic order, and no other was tried at the face.", "The surface stress is rough: in our test on one face of a metal, it went from 0.8 to 1.9 N/m with the mesh and the thickness.", "The moments are sizes, for each element's outermost atoms, however deep those lie. Each is within a sphere whose radius is about 0.4 of its atom's shortest bond, so a change in that bond at the face changes the value by that alone.", "The cut breaks 25.8 Fe–Co (2.41 to 2.78 Å), 25.8 Fe–Si (2.41 to 2.78 Å), 12.9 Co–Si (2.41 Å) and 12.9 Fe–Fe (2.41 Å) bonds per nm², for the two new faces together.", "The slab's two sides differ, so its energy and stress are their means, and any pair of numbers is in the order of the terminations.", "The slab is bare and stoichiometric. A learned potential (PET-OMat) chose its cut and starting positions, from which r²SCAN relaxed it, with its middle held. A reconstruction may have been missed, and no other thickness was tried.", "The remaining notes are on the crystal's structure and ground state.", "r²SCAN puts the magnetic metals Cr, Fe and Co too low in energy beside many of their compounds, so one that has been made can seem unstable, most of all where that element is among its competing phases.", "r²SCAN can give a metal moments that are too large, or that the real one lacks, and can choose the wrong order."], "values": {"mean_surface_energy_J_per_m2": 2.58, "work_function_eV": [3.93, 4.04], "mean_tensile_surface_stress_averaged_over_directions_N_per_m": 2.9, "outer_atoms_move_out_from_slab_middle_A": [{"Fe": 0.23, "Co": -0.06}, {"Fe": 0.04, "Si": -0.04}], "moment_within_spheres_of_topmost_atoms_μB": [{"Fe": 3.2, "Co": 1.65}, {"Fe": 3.1, "Co": 1.4}], "their_moment_within_spheres_in_the_crystal_μB": [{"Fe": 1.58, "Co": 1.2}, {"Fe": 2.81, "Co": 1.2}]}, "structure": {"cell": {"a": 5.566}, "sites": [["Fe", "4a", 0, 0, 0], ["Fe", "4c", 0.25, 0.25, 0.25], ["Co", "4b", 0.5, 0.5, 0.5], ["Si", "4d", 0.75, 0.75, 0.75]], "relaxed_in": "r²SCAN", "starting_structure": "a calculated one from the Materials Project", "slab": {"atoms": 16, "thickness_A": 11.1, "surface_cell": {"a": 3.94, "b": 3.94, "gamma": 90.0}}}, "ground_state": {"method": "r²SCAN", "program": "dft", "energy_above_hull_meV_per_atom": 13, "magnetic_order": "ferromagnetic"}, "notes_on_the_results": {"notes": ["Another cut of this face gives 2.69 J/m²."]}, "run_times": {"this_property": ["The learned potential PET-OMat, first guess at the structure, which DFT may not use (4 atoms): 9 s on 4 vCPUs (Intel Xeon).", "The learned potential PET-OMat, screening and relaxations of candidate slabs, 3 runs (at most 96 atoms): from 18 s (1 face) to 49 s (7 faces) on 16 vCPUs (AMD EPYC), summing to 89 s.", "r²SCAN relaxation in a fixed cell (24 atoms, 70 k-points, spin-polarised, cell with vacuum, 5 steps): 7 s on one H100 GPU.", "r²SCAN single point (24 atoms, 140 k-points, spin-polarised, cell with vacuum): 3.3 min on 16 vCPUs (Intel Xeon).", "r²SCAN single point, 3 runs (spin-polarised): from 2.4 min (16 atoms, 196 k-points, cell with vacuum) to 11 min (4 atoms, 4,620 k-points) on 4 vCPUs, summing to 22 min.", "r²SCAN relaxation in a fixed cell (16 atoms, 100 k-points, spin-polarised, cell with vacuum, 5 steps): 70 s on 16 vCPUs (AMD EPYC).", "r²SCAN relaxation in a fixed cell, 3 runs (spin-polarised, cell with vacuum): from 47 s (16 atoms, 100 k-points, 5 steps) to 2.5 min (32 atoms, 60 k-points, 6 steps) on 16 vCPUs (AMD EPYC), summing to 4.8 min.", "r²SCAN single point, 5 runs (spin-polarised): from 41 s (16 atoms, 196 k-points, cell with vacuum) to 3.0 min (32 atoms, 112 k-points, cell with vacuum) on 16 vCPUs (AMD EPYC), summing to 7.4 min.", "r²SCAN single point (4 atoms, 4,704 k-points, spin-polarised): 90 s on 4 vCPUs (AMD EPYC).", "Together these used 6.4 vCPU-hours and 7 s of an H100.", "These runs were for 5 cuts of its faces together."]}}